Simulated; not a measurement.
{"formula": "RbKNbCl6", "space_group": "P-31c", "property": "electric field gradients and quadrupole couplings", "method": {"name": "r²SCAN+rVV10", "program": "dft", "known_error": "In our tests on 74 crystals, none a known magnet or with a U, 83 quadrupole couplings lay typically 10% from the measured ones, but small ones can be far off, and in four salts with nearly degenerate d orbitals Fe's Mössbauer splittings were mostly 1.6 to 3 times too large."}, "notes": ["The gradients are for atoms at rest. Vzz is the tensor's principal value of largest size. A coupling is the size of eQVzz/h, for the isotope's tabulated quadrupole moment Q (Stone, IAEA, INDC(NDS)-0833, 2021).", "The remaining notes are on the crystal's structure and ground state.", "Without a U, the gap in r²SCAN+rVV10 of a compound with moments on an open d shell can be several times too narrow.", "r²SCAN+rVV10 can choose the wrong magnetic order, or give one to a crystal that really has none."], "caution": "The crystal's structure or ground state is in some doubt; see the notes after the results.", "structure": {"cell": {"a": 7.506, "c": 11.854}, "sites": [["Rb", "2b", 0, 0, 0], ["K", "2c", "1/3", "2/3", 0.25], ["Nb", "2d", "2/3", "1/3", 0.25], ["Cl", "12i", 0.0674, 0.4064, 0.6312]], "relaxed_in": "r²SCAN+rVV10", "starting_structure": "a calculated one from the Alexandria database"}, "values": {"sites": {"Rb": {"Vzz_1e21_V_per_m2": 2.11, "asymmetry": 0.38, "isotope": "87Rb", "quadrupole_coupling_size_MHz": 6.81, "highest_NQR_line_MHz": 3.48}, "K": {"Vzz_1e21_V_per_m2": 1.09, "asymmetry": 0.07, "isotope": "39K", "quadrupole_coupling_size_MHz": 1.6, "highest_NQR_line_MHz": 0.799}, "Nb": {"Vzz_1e21_V_per_m2": 14.6, "asymmetry": 0.06, "isotope": "93Nb", "quadrupole_coupling_size_MHz": 113, "highest_NQR_line_MHz": 18.9}, "Cl": {"Vzz_1e21_V_per_m2": 8.77, "asymmetry": 0.5, "Vzz_axis": "towards a neighbouring Nb", "isotope": "35Cl", "quadrupole_coupling_size_MHz": 17.3, "highest_NQR_line_MHz": 9.02}}}, "ground_state": {"method": "r²SCAN+rVV10", "program": "dft", "energy_above_hull_meV_per_atom": 74, "magnetic_order": "ferromagnetic", "kind_of_order_is_decided_in_this_method": false}, "notes_on_the_results": {"notes": ["By Löwdin's projections, Cl's p orbital along the axis of Vzz holds 1.74 electrons, and the two across it 1.90 each on average. These counts move charge from anions to cations, so they compare only between sites with like neighbours, and to about 0.03 electron. In our tests an imbalance of under 0.2 electron followed the gradient poorly.", "The gradients are those of the magnetic state, whose order, uneven filling of the orbitals or slight distortion can give a site a gradient or an asymmetry that the structure's symmetry forbids. Where it makes a site's atoms differ, the largest is given. Vzz runs from +8.05 to +8.77 at Cl. An NQR line leaves out the hyperfine field of that order, which would split it.", "The remaining notes are on the crystal's structure and ground state.", "The magnetic order is undecided, since the lowest states are too close to rank with confidence. The spins lie 7.3 Å or more apart and hardly couple, so they would be paramagnetic at all but the lowest temperatures.", "A distortion to a lower symmetry strains the crystal by up to 0.3% and shifts atoms by up to 0.04 Å, which is averaged out in the structure that is given."]}, "run_times": {"this_property": ["r²SCAN+rVV10 single point with electric field gradients (18 atoms, 75 k-points, spin-polarised): 26 s on 16 vCPUs (Intel Xeon).", "r²SCAN+rVV10 single point (18 atoms, 75 k-points, spin-polarised): 42 s on 16 vCPUs (Intel Xeon).", "Together these used 18 vCPU-minutes."]}}